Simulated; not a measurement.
{"formula": "Ag2Cd3P10", "space_group": "R3m", "property": "point defect", "of": {"defect": "Ge on P's site", "site": ["P", "3a", 0, 0, 0.5343]}, "method": {"name": "r²SCAN supercell at one k-point, searched from several starting structures in PBEsol, corrected for its size, and set against HSE06's band edges", "program": "VASP 6.6.1, with our DFT code for the band edges and the permittivity, and pydefect 0.10.1 for the correction", "known_error": "Twenty-four acceptors' levels were 0.26 eV from measured ones on average, and mostly too deep; formation energies were 0.5 eV off for Schottky and Frenkel pairs, nearly all in halides, and a like calculation of neutral oxygen vacancies was 0.8 eV off."}, "notes": ["Only the nearest neighbours are listed, so longer bonds may be left out.", "The remaining notes are on the crystal's structure and ground state.", "The gap in r²SCAN is typically 20 to 30% too narrow, by our tests."], "caution": "Some of these results are doubtful; see the notes after them.", "structure": {"cell": {"a": 7.642, "c": 18.471}, "sites": [["Ag", "3a", 0, 0, 0], ["Ag", "3a", 0, 0, 0.4004], ["Cd", "9b", 0.1288, 0.8712, 0.8713], ["P", "3a", 0, 0, 0.5343], ["P", "9b", 0.1598, 0.8402, 0.7293], ["P", "9b", 0.1773, 0.8227, 0.2408], ["P", "9b", 0.1782, 0.8218, 0.3592]], "relaxed_in": "r²SCAN", "starting_structure": "a guess, made by putting other elements into another crystal's structure, and relaxing or resizing it with learned potentials"}, "values": {"host_band_gap_eV": 1.53, "stable_charges": [0, -1], "transition_levels": [{"charges": "0/-1", "above_valence_band_eV": 0.56, "below_conduction_band_eV": 0.97}], "formation_energy_with_fermi_level_at_valence_band_top_eV": {"0": 0.97, "-1": 1.53}, "formation_energy_with_fermi_level_in_mid_gap_eV": 0.76, "growth_for_these_energies": {"favours_the_defect": "most", "chemical_potentials_from_elements_at_0_K_eV": {"Ge": -0.03, "P": -0.1}, "in_equilibrium_with": ["elemental Ag", "solid Ag₃Ge₅P₆ from the Materials Project", "solid CdGeP₂ from the Materials Project"]}, "unpaired_electrons": {"0": 1, "-1": 0}, "capture_of_a_carrier": {"charge_before": 0, "captures": "electron", "zero_phonon_line_eV": 0.97, "relaxation_energy_eV": 0.17, "mean_phonon_energy_meV": 35, "huang_rhys_factor": 4.7, "classical_barrier_to_nonradiative_capture_eV": 0.98, "emission_peak_if_radiative_eV": 0.8, "emission_width_at_300_K_eV": 0.23}}, "ground_state": {"method": "r²SCAN", "program": "our DFT code", "energy_above_hull_meV_per_atom": 0, "magnetic_order": "none"}, "notes_on_the_results": {"notes": ["Charges from +1 to −1 were calculated, in a supercell of 60 atoms whose images lie 10.8 Å apart. There, at one mean-value k-point, away from Γ, VASP relaxed eleven defect structures with PBEsol, and then, with r²SCAN, the best at each charge that the defect held. A relaxation stops, often at its first step in the second functional, once it is predicted to gain under 4 meV more in the first or 8 meV in the second, and that gain is counted. One that runs out of steps may have up to 50 meV left. The size correction (after Kumagai and Oba) uses a static permittivity of 12.7 to 12.9 by axis. Of three sites it is on the one that is lowest at a charge of −1, by 0.02 and 0.12 eV in PBEsol. Its other charges were started only there, and on another site its levels may differ. Of the four sites that P has, only three were calculated.", "Aligned by the mean electrostatic potential, HSE06's valence-band top lies 0.24 eV below r²SCAN's, and its conduction-band bottom 0.08 eV above r²SCAN's, whose gap is 1.20 eV with the supercell's settings. Unless it is said below, a deep level stays put while those edges move, so its depth changes by that edge's shift.", "No positive state was found to be stable in the gap (though the crossing (+1/0) lies only 0.30 eV inside the valence band).", "At a charge of −1, it has 3 P at 2.32 Å and 1 Ag at 2.50 Å, where P had 3 P at 2.19 Å and 1 Ag at 2.47 Å. At a charge of 0, with one unpaired electron and 43% of the atoms' spin on one Ge and one Ag, it has 3 P at 2.32 Å and 1 Ag at 2.58 Å, where P had 3 P at 2.19 Å and 1 Ag at 2.47 Å.", "At a charge of 0 the defect can capture an electron from the conduction-band bottom, which frees 0.97 eV. The atoms then move, by 1.6 amu^½ Å in mass-weighted distance, and give 0.17 eV to phonons, so the emission peaks at 0.80 eV. By the forces that set off that motion, the phonons' mean energy is 35 meV, and so the Huang–Rhys factor is 4.7. That makes the band 0.18 eV wide at half its height in the cold, and 0.23 eV at 300 K. The two states' parabolas cross 0.98 eV up, which is the classical barrier to capture without light. Any error in HSE06's gap passes into these energies. Stiff modes rule the phonons' mean energy, so the Huang–Rhys factor is a lower bound. In our tests in GaN, this method's emission peaks were 0.15 to 0.9 eV too low.", "These numbers aren't settled, and are only for information. With the Fermi level at the valence-band top, the formation energy came out at 1.27 eV at a charge of +1."]}, "run_times": {"this_property": ["Our DFT code, r²SCAN single point (15 atoms, 3×3×3 k-mesh): 4 s on 4 vCPUs (AMD EPYC).", "Our DFT code, HSE06 single point with band energies (15 atoms, 4×4×4 k-mesh, bands at 1 k-point): 99 s on 16 vCPUs (Intel Xeon).", "Our DFT code, r²SCAN single point with band energies (15 atoms, 4×4×4 k-mesh, bands at 4 k-points): 8 s on 4 vCPUs (AMD EPYC).", "Our DFT code, r²SCAN DFPT Γ-point phonons, permittivity and Born charges with their ground state (15 atoms, 4×4×4 k-mesh, further k-points of its own for the field's response): 64 s on 16 vCPUs (Intel Xeon).", "pydefect, finite-size charge corrections, 12 runs: 2 s each on 4 vCPUs (Intel Xeon), summing to 24 s.", "Its runs, timed or not, include those on the perfect crystal, and any on an element, but not those behind its hull of competing phases."]}}